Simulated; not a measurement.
{"formula": "Y4AuGe8", "space_group": "Pmm2", "property": "relaxed structure and formation energy", "method": {"name": "r²SCAN", "program": "dft", "known_error": "On alloys and other crystals with few anions or none in our tests, it missed measured formation enthalpies by 0.05 eV per atom and volumes by 1.5% on average. Its competing phases and elements may have used any of our builds. Put on one zero, their energies agreed within 0.13 meV per atom in nine of ten, but about one magnetic run in fifty ended in another state."}, "notes": ["A learned potential took the relaxation's first steps, and DFT finished it. No distortion of lower symmetry was looked for, except any that an order of spins or orbitals brings, so the crystal may be unstable against one.", "The values with spin–orbit coupling rest on a further run, with no atom moved. All the others leave it out.", "The hull is built from a list of measured and predicted phases of these elements, in the same method. Most of those were relaxed by a learned potential and then loosely by DFT, which in a few left the potential's cell as it was.", "In our tests the cohesive energies of 22 transition metals missed by 0.4 eV per atom on average, and a compound carries its elements' errors in proportion.", "The states at the Fermi level are averaged over about 0.1 eV.", "A label such as Y1 counts that element's sites, in the structure's order.", "The formation energy is relative to hcp Y (ferromagnetic in r²SCAN, unlike the real metal; the moments lower that metal by about 40 meV per Y atom), fcc Au and diamond Ge.", "Our list of phases has no other structure of this formula, so none was compared."], "structure": {"cell": {"a": 3.929, "b": 4.049, "c": 17.233}, "sites": [["Y", "1a", 0, 0, 0], ["Y", "1b", 0, 0.5, 0.4762], ["Y", "1c", 0.5, 0, 0.2028], ["Y", "1d", 0.5, 0.5, 0.6835], ["Au", "1a", 0, 0, 0.7612], ["Ge", "1a", 0, 0, 0.3441], ["Ge", "1a", 0, 0, 0.6163], ["Ge", "1b", 0, 0.5, 0.1492], ["Ge", "1b", 0, 0.5, 0.8622], ["Ge", "1c", 0.5, 0, 0.527], ["Ge", "1c", 0.5, 0, 0.8632], ["Ge", "1d", 0.5, 0.5, 0.0565], ["Ge", "1d", 0.5, 0.5, 0.3354]], "relaxed_in": "r²SCAN", "before_relaxation": {"source": "a calculated one from the Alexandria database", "space_group": "Pmm2", "cell": {"a": 3.975, "b": 4.083, "c": 17.115}, "sites": [["Y", "1a", 0, 0, 0], ["Y", "1b", 0, 0.5, 0.4724], ["Y", "1c", 0.5, 0, 0.1986], ["Y", "1d", 0.5, 0.5, 0.6785], ["Au", "1a", 0, 0, 0.7573], ["Ge", "1a", 0, 0, 0.3386], ["Ge", "1a", 0, 0, 0.6098], ["Ge", "1b", 0, 0.5, 0.1492], ["Ge", "1b", 0, 0.5, 0.8607], ["Ge", "1c", 0.5, 0, 0.516], ["Ge", "1c", 0.5, 0, 0.862], ["Ge", "1d", 0.5, 0.5, 0.0527], ["Ge", "1d", 0.5, 0.5, 0.332]]}}, "values": {"formation_energy_eV_per_atom": -0.62, "energy_above_hull_meV_per_atom": 68, "cohesive_energy_eV_per_atom": 4.54, "band_gap_eV": 0.0, "states_at_fermi_level_per_eV_per_atom": 0.27, "unenhanced_sommerfeld_coefficient_mJ_per_K2_per_mol_of_atoms": 0.64, "density_g_per_cm3": 6.87, "volume_Å3_per_atom": 21.09, "magnetic_order": "none", "formation_energy_with_spin_orbit_eV_per_atom": -0.626, "band_gap_with_spin_orbit_eV": 0.0, "states_at_fermi_level_with_spin_orbit_per_eV_per_atom": 0.27, "dimensions_of_bonding": 3, "is_polar": true, "nearest_neighbours_Å": {"Au–Ge": 2.5, "Ge–Ge": 2.5, "Y–Ge": 2.95}, "neighbours": {"Y1 and Y3": "10 Ge at 2.97 to 3.27 Å", "Y2": "10 Ge at 2.95 to 3.15 Å", "Y4": "10 Ge at 3.05 to 3.70 Å and 4 Au at 3.12 Å", "Au": "5 Ge (1 at 2.50, 2 at 2.64 and 2 at 2.67 Å) and 4 Y at 3.12 Å", "Ge1 and Ge8": "4 Ge at 2.83 Å and 4 Y at 3.05 to 3.13 Å", "Ge2": "1 Au at 2.50 Å, 2 Ge at 2.50 Å and 6 Y (4 at 3.05 and 2 at 3.15 Å)", "Ge3 and Ge7": "2 Ge at 2.53 Å (102° apart) and 6 Y at 2.97 to 3.27 Å", "Ge4": "2 Au at 2.67 Å, 4 Ge at 2.82 Å and 4 Y (2 at 3.12 and 2 at 3.65 Å)", "Ge5": "2 Ge at 2.50 Å (104° apart) and 6 Y (4 at 2.95 and 2 at 3.37 Å)", "Ge6": "2 Au at 2.64 Å, 4 Ge at 2.82 Å and 2 Y at 3.07 Å"}, "shortest_distances_of_other_pairs_Å": {"Y–Y": 3.93, "Au–Au": 3.93}, "lowest_mixture_of_other_formulas": [{"formula": "Y3Ge5", "space_group": "Fdd2", "share_of_atoms": 0.615, "formation_energy_eV_per_atom": -0.774, "structure_is_from": "the Materials Project"}, {"formula": "YAuGe", "space_group": "P6_3mc", "share_of_atoms": 0.231, "formation_energy_eV_per_atom": -0.919, "structure_is_from": "the Materials Project"}, {"formula": "Ge", "share_of_atoms": 0.154}], "energy_above_that_mixture_meV_per_atom": 68}, "notes_on_the_results": {"notes": ["No lower state came from starting with parallel spins."]}, "run_times": {"relaxation_and_ground_state": ["The learned potential PET-MAD, first guess at the structure, which DFT may not use (13 atoms): 16 s on 4 vCPUs (AMD EPYC).", "r²SCAN single point, 2 runs (13 atoms): 39 s (140 k-points, light settings) and 44 s (32 k-points, spin-polarised) on 4 vCPUs (Intel Xeon).", "r²SCAN single point, 3 runs (13 atoms): from 11 s (324 k-points) to 27 s (140 k-points, spin-polarised, light settings) on 16 vCPUs, summing to 59 s.", "r²SCAN relaxation (13 atoms, 160 k-points, 5 steps): 39 s on 16 vCPUs (Intel Xeon).", "r²SCAN single point with band energies (13 atoms, 180 k-points, bands at 184 k-points): 42 s on 16 vCPUs (Intel Xeon).", "r²SCAN single point with density of states (13 atoms, 96 k-points, 768-point k-mesh for the density of states): 38 s on 16 vCPUs (Intel Xeon).", "r²SCAN+SOC single point with density of states (13 atoms, 96 k-points, 768-point k-mesh for the density of states): 64 s on 16 vCPUs (AMD EPYC).", "Together these used 71 vCPU-minutes."]}}